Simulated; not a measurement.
{"series": "Ni through openings in monolayer 1T-SnS₂", "what_changes": "the opening", "about": "These values are gathered from the members' own records, and the series may have further members that aren't given here. A pair of members is compared in the methods that have both. The methods disagree on it if two put it in opposite orders, each by more than any stated margin, and it's otherwise too close to tell if one is within that margin. Signs are counted likewise. A percentage is null where the mean size is within the margin. Agreement between methods doesn't show that they're right.", "quantities": [{"quantity": "the barrier for one neutral atom to pass through, from where it lands on the upper face (0 where it falls into the opening; a low one can hide a deep trap, as it leaves out the energy to get away), in eV", "methods_and_checks": ["Plane-wave PAW DFT in our DFT code, on a neutral, free-standing sheet. r²SCAN+rVV10 (in TaS₂ and NbS₂, rev-vdW-DF2) relaxed the minima and paths, which the learned potential PET-MAD-S 1.6 proposed, and the other functionals are single points at its structures. The barriers are unchecked, as we found no measured one for a metal's passage through a known opening. Against related measurements, mostly on supported sheets or bulk crystals, r²SCAN+rVV10 missed two of our marks. Taking a top under the free atom's energy plus 0.3 eV as passable, it gave 4 of 5 reported outcomes (3 of them inferred with DFT's help), but not the only one that was blocked, Au at bilayer silica. For K on graphene it gave a binding 46% (0.46 eV) stronger, and a height just over 7% lower, than those on graphite, against marks of 25% and 7%. It met our marks on 6 bond lengths in graphene's holes (1.2% off on average; 4 are EXAFS fits of N-doped carbon powders) and on adatoms' sites and magnetism (5 of 6 right, but not Co's site). The search can miss a lower path or minimum. A second one, with other random starts and twice the effort, moved 5 of 58 random cases' barriers by over 0.1 eV: one down by 0.4 eV (53%), and four up by 8 to 14%. Another learned potential led DFT to a barrier over 0.1 eV lower in 2 of 27 (by 4 to 5%), and to such a deeper minimum in 1 of 28 (by 7% of its binding). Cells about twice as large moved 10 barriers by 0.05 eV on average (1.5% of their mean, but 45% of the smallest), and their binding energies by up to 7%, though the cases that depend most on the k-mesh weren't among them. In 4 cases VASP, on the same structures, differed by up to 0.02 eV in the barrier (at most 8%) and up to 0.13 eV in the binding energy (29% of that one)."], "members": [{"member": "no defect", "r²SCAN+rVV10": 2.2, "HSE06+rVV10": 2.01, "rev-vdW-DF2": 2.12, "RPBE": 2.17}, {"member": "one S vacancy in the upper face", "r²SCAN+rVV10": 1.25, "HSE06+rVV10": 1.17, "rev-vdW-DF2": 1.34, "RPBE": 1.46}, {"member": "two S vacancies, one in each face and as close as they can be", "r²SCAN+rVV10": 1.67, "HSE06+rVV10": 1.63, "rev-vdW-DF2": 1.49, "RPBE": 1.49}], "agreement": {"margin": 0.1, "all methods": {"on_each_member's_sign": {"agree": 3, "disagree": 0}, "on_each_pair's_order": {"agree": 2, "disagree": 0, "too_close_to_tell": 1}}, "HSE06+rVV10 against r²SCAN+rVV10": {"on_each_member's_sign": {"agree": 3, "disagree": 0}, "on_each_pair's_order": {"agree": 3, "disagree": 0}, "mean_difference": -0.103, "mean_absolute_difference_as_percent_of_the_mean_size": 6.1, "mean_absolute_difference_in_changes_between_members_as_percent_of_their_mean_size": 15.8}, "rev-vdW-DF2 against r²SCAN+rVV10": {"on_each_member's_sign": {"agree": 3, "disagree": 0}, "on_each_pair's_order": {"agree": 3, "disagree": 0}, "mean_difference": -0.0567, "mean_absolute_difference_as_percent_of_the_mean_size": 6.8, "mean_absolute_difference_in_changes_between_members_as_percent_of_their_mean_size": 28.4}, "RPBE against r²SCAN+rVV10": {"on_each_member's_sign": {"agree": 3, "disagree": 0}, "on_each_pair's_order": {"agree": 2, "disagree": 0, "too_close_to_tell": 1}, "mean_difference": 0.0, "mean_absolute_difference_as_percent_of_the_mean_size": 8.2, "mean_absolute_difference_in_changes_between_members_as_percent_of_their_mean_size": 41.1}}}, {"quantity": "the atom's binding energy in the deepest minimum that was found at the opening with the sheet's atoms in their places, from the free atom (positive where it binds), in eV", "methods_and_checks": ["Plane-wave PAW DFT in our DFT code, on a neutral, free-standing sheet. r²SCAN+rVV10 (in TaS₂ and NbS₂, rev-vdW-DF2) relaxed the minima and paths, which the learned potential PET-MAD-S 1.6 proposed, and the other functionals are single points at its structures. The barriers are unchecked, as we found no measured one for a metal's passage through a known opening. Against related measurements, mostly on supported sheets or bulk crystals, r²SCAN+rVV10 missed two of our marks. Taking a top under the free atom's energy plus 0.3 eV as passable, it gave 4 of 5 reported outcomes (3 of them inferred with DFT's help), but not the only one that was blocked, Au at bilayer silica. For K on graphene it gave a binding 46% (0.46 eV) stronger, and a height just over 7% lower, than those on graphite, against marks of 25% and 7%. It met our marks on 6 bond lengths in graphene's holes (1.2% off on average; 4 are EXAFS fits of N-doped carbon powders) and on adatoms' sites and magnetism (5 of 6 right, but not Co's site). The search can miss a lower path or minimum. A second one, with other random starts and twice the effort, moved 5 of 58 random cases' barriers by over 0.1 eV: one down by 0.4 eV (53%), and four up by 8 to 14%. Another learned potential led DFT to a barrier over 0.1 eV lower in 2 of 27 (by 4 to 5%), and to such a deeper minimum in 1 of 28 (by 7% of its binding). Cells about twice as large moved 10 barriers by 0.05 eV on average (1.5% of their mean, but 45% of the smallest), and their binding energies by up to 7%, though the cases that depend most on the k-mesh weren't among them. In 4 cases VASP, on the same structures, differed by up to 0.02 eV in the barrier (at most 8%) and up to 0.13 eV in the binding energy (29% of that one)."], "members": [{"member": "no defect", "r²SCAN+rVV10": 4.37, "HSE06+rVV10": 3.33, "rev-vdW-DF2": 4.61, "RPBE": 3.8}, {"member": "one S vacancy in the upper face", "r²SCAN+rVV10": 5.25, "HSE06+rVV10": 4.28, "rev-vdW-DF2": 5.23, "RPBE": 4.42}, {"member": "two S vacancies, one in each face and as close as they can be", "r²SCAN+rVV10": 4.94, "HSE06+rVV10": 4.12, "rev-vdW-DF2": 4.91, "RPBE": 4.09}], "agreement": {"margin": 0.1, "all methods": {"on_each_member's_sign": {"agree": 3, "disagree": 0}, "on_each_pair's_order": {"agree": 3, "disagree": 0}}, "HSE06+rVV10 against r²SCAN+rVV10": {"on_each_member's_sign": {"agree": 3, "disagree": 0}, "on_each_pair's_order": {"agree": 3, "disagree": 0}, "mean_difference": -0.943, "mean_absolute_difference_as_percent_of_the_mean_size": 19.4, "mean_absolute_difference_in_changes_between_members_as_percent_of_their_mean_size": 25.0}, "rev-vdW-DF2 against r²SCAN+rVV10": {"on_each_member's_sign": {"agree": 3, "disagree": 0}, "on_each_pair's_order": {"agree": 3, "disagree": 0}, "mean_difference": 0.0633, "mean_absolute_difference_as_percent_of_the_mean_size": 2.0, "mean_absolute_difference_in_changes_between_members_as_percent_of_their_mean_size": 30.7}, "RPBE against r²SCAN+rVV10": {"on_each_member's_sign": {"agree": 3, "disagree": 0}, "on_each_pair's_order": {"agree": 3, "disagree": 0}, "mean_difference": -0.75, "mean_absolute_difference_as_percent_of_the_mean_size": 15.5, "mean_absolute_difference_in_changes_between_members_as_percent_of_their_mean_size": 31.8}}}]}